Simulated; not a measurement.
{"formula": "InAlSe2", "space_group": "I4/mcm", "property": "band gap", "method": {"name": "HSE06, without phonons or spin–orbit coupling, but for the values that name the coupling", "program": "dft", "known_error": "In our tests HSE06 closed several narrow gaps, of up to 0.3 eV, and an optical one of 0.75 eV. A zero can also be false where the real crystal has a lower symmetry."}, "notes": ["The calculation keeps the crystal's symmetry, so it could miss a gap that needs orbitals or charges to order, or atoms to pair.", "The change that spin–orbit coupling makes to the gap is from HSE06 made self-consistent with it."], "structure": {"cell": {"a": 8.172, "c": 6.008}, "sites": [["In", "4c", 0, 0, 0], ["Al", "4b", 0, 0.5, 0.25], ["Se", "8h", 0.1608, 0.6608, 0]], "relaxed_in": "r²SCAN+rVV10", "starting_structure": "a calculated one from the Open Quantum Materials Database"}, "values": {"band_gap_eV": 0.0, "band_gap_with_spin_orbit_eV": 0.0}, "ground_state": {"method": "r²SCAN+rVV10", "program": "dft", "energy_above_hull_meV_per_atom": 0, "band_gap_eV": 0.0, "magnetic_order": "none"}, "notes_on_the_results": {"notes": ["The valence and conduction bands overlap, by at least 0.62 eV.", "With the coupling, the valence and conduction bands overlap, by at least 0.62 eV.", "The remaining notes are on the crystal's structure and ground state.", "An estimate puts this formula's other structure higher. It rests on a stored DFT result in the DFT code's r²SCAN, shifted by a fit to the scale of the DFT code's r²SCAN+rVV10. Only the shift depends on a structure that a learned potential relaxed."]}, "run_times": {"this_property": ["HSE06 single point with band energies (8 atoms, 5×5×5 k-mesh, bands at 4 k-points): 78 s on 16 vCPUs (Intel Xeon).", "r²SCAN+SOC single point with band energies (8 atoms, 160 k-points, with a search for the band edges over many further k-points): 13 s on 16 vCPUs (AMD EPYC).", "HSE06+SOC single point with band energies (8 atoms, 5×5×5 k-mesh, bands at 2 k-points): 4.7 min on 32 vCPUs (AMD EPYC).", "r²SCAN single point, 2 runs (8 atoms): 6 s (45 k-points) and 9 s (8×8×8 k-mesh) on 4 vCPUs (AMD EPYC).", "r²SCAN single point with band energies, 2 runs (8 atoms, 256 k-points): 8 s (bands at 146 k-points) and 12 s (bands at 354 k-points) on 16 vCPUs (AMD EPYC).", "r²SCAN single point with band energies, 2 runs (8 atoms, 256 k-points): 9 s (bands at 7 k-points) and 11 s (bands at 13 k-points) on 4 vCPUs (AMD EPYC).", "Together these used 3.0 vCPU-hours."]}}